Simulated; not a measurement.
{"title": "F* + H* → HF(g), at facing atoms of two dimer rows (Si–F and Si–H) on Si(001)-2×1", "sort": "recombinative desorption", "process": "epitaxy on Si from the vapour, or its doping, pretreatment or contamination", "equation": "F* + H* → HF(g)", "surface": "Si(001)-2×1: rows of dimers, eight to a cell. It is clean but for the reacting site. The site is facing atoms of two dimer rows (Si and Si), of which the first bears F and the second H. In the equation, * marks a group on the surface.", "series": [{"series": "recombinative desorption, as the reaction changes (crystal: Si; face: (001)-2×1; cover of the other sites: none; site: facing atoms of two dimer rows)", "what_changes": "the reaction", "here": "F* + H* → HF(g), at facing atoms of two dimer rows (Si–F and Si–H)"}, {"series": "recombinative desorption, as the site changes (reaction: F* + H* → HF(g); crystal: Si; face: (001)-2×1; cover of the other sites: none)", "what_changes": "the site", "here": "at facing atoms of two dimer rows (Si–F and Si–H)"}, {"series": "recombinative desorption, as the crystal changes (reaction: F* + H* → HF(g); face: (001)-2×1; cover of the other sites: none; site: facing atoms of two dimer rows)", "what_changes": "the crystal", "here": "Si, at facing atoms of two dimer rows (Si–F and Si–H)"}, {"series": "recombinative desorption, as the cover of the other sites changes (reaction: F* + H* → HF(g); crystal: Si; face: (001)-2×1; at facing atoms of two dimer rows (Si–F and Si–H))", "what_changes": "the cover of the other sites", "here": "none"}, {"series": "recombinative desorption, as the site's atoms change (reaction: F* + H* → HF(g); crystal: Si; face: (001)-2×1; cover of the other sites: none; site: facing atoms of two dimer rows)", "what_changes": "the site's atoms", "here": "at facing atoms of two dimer rows (Si–F and Si–H)"}], "method": {"slab": "The slab has 7 atomic layers, and was built at the bulk's r²SCAN+rVV10 lattice constants. Its lowest two layers are held, as is the underside's ending of H. The top's reconstruction and cover were chosen, and weren't tested against others. For this record DFT relaxed all but the 64 held atoms of the slab's 146 (Si₁₁₂H₃₃F), in a periodic cell of 15.37 by 15.37 Å at 90° (2.36 nm²) that is 22.5 Å high.", "dft": "Plane-wave PAW DFT in our DFT code, with a cutoff of 570 eV (around which the plane waves fade out), the single k-point (0.25, 0.25), Gaussian smearing of 0.02 eV and a dipole correction. Each gas is one molecule in a box, at the same cutoff. Structures were converged on r²SCAN+rVV10's own forces, to 0.03 eV/Å unless a doubt says otherwise, by our optimiser, in which a learned potential only chooses the next point. Each energy is then a single point with a search for lower electronic states, magnetic ones included. The values in HSE06-D3(BJ), rev-vdW-DF2 and RPBE are such single points on r²SCAN+rVV10's structures, and not those methods' own minima or saddles. RPBE has no dispersion term, so can put a state that dispersion binds, as it does a large adsorbed molecule, far too high.", "search": "Paths were searched with the potential PET-MAD (PET-MAD-S 1.6, learned from r²SCAN without spin), with D3(BJ) added. From 1 choice of reacting atoms it relaxed 95 poses with the bonds half made, tried to climb from 1 of them to saddles, and drove the bonds from 10 other starts, and found 11 paths, repeats included. One of the lowest paths was then tried in DFT. Each saddle has a negative curvature in DFT, and was followed down on both sides. A lower path, or another reaction altogether, may exist.", "zero_point_terms": "They are harmonic, from the vibrations of 10 atoms at and around the reacting bonds, with all the others held. Each is for r²SCAN+rVV10's own states, and needn't suit a method whose value is between others."}, "known_errors": ["This sort of step missed our check against measurements. Against 6 measured barriers to the desorption of H₂ from Si, Ge and diamond, and of HCl and HBr from Ge, with zero-point terms added and the lowest of our mechanisms for each, r²SCAN+rVV10 was off by 0.33 eV on average (15% of their mean size), and too high in 4. On the same structures the error was 0.34 eV (15%) in HSE06-D3(BJ), 0.43 eV (19%) in rev-vdW-DF2, 0.49 eV (21%) in RPBE. Of 8 differences over 0.3 eV between those cases, r²SCAN+rVV10 had the right sign in 8, and was off by 0.63 eV (39%) on average. Most of the references rest on desorption peaks with an assumed prefactor, and are uncertain by about 15%. The largest misses, on diamond, are each for one mechanism. ", "In 94 random steps of this kind, a second search with two to four times the tries found a path more than 0.1 eV lower, or one with no barrier, in 6, where barriers averaged 1.0 eV. Six slower ones hadn't ended, and neither search can find a mechanism that wasn't among its routes.", "On our structures, mostly of non-metals, VASP's single points repeated 133 of r²SCAN+rVV10's barriers to 0.008 eV on average (1% of their mean size), and 159 reaction energies to 0.012 eV (1%). A finer k-mesh moved such values by under 0.01 eV on average (under 1%), and by 0.17 eV at most.", "Energies are electronic ones, extrapolated to no smearing, with no zero-point, thermal or entropy terms and no spin–orbit coupling. They hold for this slab and coverage, and the slab's size wasn't varied for this case."], "doubts": ["Some of these results are doubtful; see the notes after them."], "reacting_bonds": {"site_and_mechanism": "the two groups join and leave", "bonds_to_form": ["F145–H146"], "bonds_to_break": ["Si10–H146"], "bonds_free_to_break_or_stay": ["Si11–F145"]}, "outcome": "One saddle was found on the path.", "values": [{"quantity": "barrier", "definition": "The energy of the saddle less that of the surface before the step. The path itself starts 0.30 eV above the latter, and no barrier between those two was calculated.", "eV": {"r²SCAN+rVV10": 3.07, "HSE06-D3(BJ)": 2.98, "rev-vdW-DF2": 2.52, "RPBE": 2.61}, "agreement": "The slab's 3 methods with dispersion span 0.55 eV, or 18% of r²SCAN+rVV10's value.", "zero_point_term_to_add_eV": {"r²SCAN+rVV10": -0.14}}, {"quantity": "reverse barrier", "definition": "The energy of the saddle less that of the path's end.", "eV": {"r²SCAN+rVV10": 0.49, "HSE06-D3(BJ)": 0.68, "rev-vdW-DF2": 0.43, "RPBE": 0.6}, "agreement": "The slab's 3 methods with dispersion span 0.25 eV, or 51% of r²SCAN+rVV10's value.", "zero_point_term_to_add_eV": {"r²SCAN+rVV10": -0.13}}, {"quantity": "reaction energy", "definition": "The energy of the products apart less that of the surface before the step. It's negative where the step releases energy. The surface after is the lowest of 3 relaxed forms.", "eV": {"r²SCAN+rVV10": 2.93, "HSE06-D3(BJ)": 2.63, "rev-vdW-DF2": 2.42, "RPBE": 2.14}, "agreement": "The slab's 3 methods with dispersion agree on the sign, and span 0.51 eV, or 17% of r²SCAN+rVV10's value. RPBE, without dispersion, has the same sign as r²SCAN+rVV10.", "zero_point_term_to_add_eV": {"r²SCAN+rVV10": -0.05}}, {"quantity": "reaction energy before anything leaves", "definition": "The energy of the path's end less that of the surface before the step.", "eV": {"r²SCAN+rVV10": 2.58, "HSE06-D3(BJ)": 2.29, "rev-vdW-DF2": 2.09, "RPBE": 2.02}, "agreement": "The slab's 3 methods with dispersion agree on the sign, and span 0.49 eV, or 19% of r²SCAN+rVV10's value. RPBE, without dispersion, has the same sign as r²SCAN+rVV10.", "zero_point_term_to_add_eV": {"r²SCAN+rVV10": -0.01}}, {"quantity": "desorption energy of what leaves", "definition": "The energy of the products apart less that of the path's end. It includes the surface's relaxation afterwards, and no barrier to it was searched for.", "eV": {"r²SCAN+rVV10": 0.35, "HSE06-D3(BJ)": 0.34, "rev-vdW-DF2": 0.33, "RPBE": 0.13}, "agreement": "The slab's 3 methods with dispersion agree on the sign, and span 0.02 eV, or 6% of r²SCAN+rVV10's value. RPBE, without dispersion, has the same sign as r²SCAN+rVV10.", "zero_point_term_to_add_eV": {"r²SCAN+rVV10": -0.04}}], "rate_constants": {"about": "log₁₀ of rates in s⁻¹ over one saddle at one site, by harmonic transition-state theory. Each takes its method's energies, and r²SCAN+rVV10's quantum vibrations of the atoms that the zero-point terms cover, with those under 50 cm⁻¹ raised to that. The spread is that of the methods with dispersion. It isn't the whole error, since tunnelling, other paths, anharmonic motion and the other atoms' entropy are left out. None is given where a barrier is too low for the theory, or from a molecule that the method binds by under 3kT. They haven't been checked against measurements, and aren't rates of growth or etching.", "tables": [{"of": "From the surface before the step over the saddle.", "rates": [{"celsius": 400, "log10_per_second": {"r²SCAN+rVV10": -8.7, "HSE06-D3(BJ)": -8.0, "rev-vdW-DF2": -4.6, "RPBE": -5.3}, "spread_in_decades": 4.1}, {"celsius": 600, "log10_per_second": {"r²SCAN+rVV10": -3.6, "HSE06-D3(BJ)": -3.0, "rev-vdW-DF2": -0.4, "RPBE": -0.9}, "spread_in_decades": 3.2}, {"celsius": 800, "log10_per_second": {"r²SCAN+rVV10": -0.3, "HSE06-D3(BJ)": 0.1, "rev-vdW-DF2": 2.2, "RPBE": 1.8}, "spread_in_decades": 2.5}, {"celsius": 1000, "log10_per_second": {"r²SCAN+rVV10": 1.9, "HSE06-D3(BJ)": 2.3, "rev-vdW-DF2": 4.1, "RPBE": 3.7}, "spread_in_decades": 2.2}]}, {"of": "Backwards from the path's end over the saddle. The molecule can desorb instead, so this doesn't rank gases by how readily they react.", "rates": [{"celsius": 400, "log10_per_second": {"r²SCAN+rVV10": 8.9, "HSE06-D3(BJ)": 7.4, "rev-vdW-DF2": 9.3, "RPBE": null}, "spread_in_decades": 1.9}, {"celsius": 600, "log10_per_second": {"r²SCAN+rVV10": 9.5, "HSE06-D3(BJ)": 8.4, "rev-vdW-DF2": 9.9, "RPBE": null}, "spread_in_decades": 1.5}, {"celsius": 800, "log10_per_second": {"r²SCAN+rVV10": 9.9, "HSE06-D3(BJ)": 9.0, "rev-vdW-DF2": 10.2, "RPBE": null}, "spread_in_decades": 1.2}]}]}, "notes": ["HSE06-D3(BJ)'s values are less sure, since the program warned of the surface before the step, the saddle, the path's end and the surface after the step (dispersion reference change)."], "states": {"about": "All of these are r²SCAN+rVV10's, unless a key names another method. An atom's number is its place in the cell, and a bonded neighbour is any atom within about 1.3 times the sum of the covalent radii, which at a saddle can be a mere contact. Energies count from the surface before the step, with any arriving gas far away. An imaginary wavenumber is from DFT's curvature along a direction that the optimiser's model gave, so its size is a lower limit. Stiff vibrations are the harmonic ones above 1300 cm⁻¹, of the atoms around the reacting bonds alone. Bader's charges are left out where their basins were doubtful, and on a slab with covalent bonds between like atoms, where their signs can mislead. Löwdin's are on another scale, and are too positive by the electrons that their orbitals miss, as their mean shows. Atoms' moments are Hirshfeld's. A slab's gap and edges are those of the whole thin slab at its k-points, surface states and underside included, so they aren't the material's own. Those points omit Γ, so they can overstate even the slab's gap, and serve only to compare states. Where a molecule has no bound empty level, its LUMO is a state of its box. The dipole is the whole cell's, and is positive where its positive end is on top.", "in_order": [{"state": "the surface before the step", "is": "a minimum", "energy_eV": 0.0, "lengths_Å": {"F145–H146": 4.14, "Si10–H146": 1.49, "Si11–F145": 1.61}, "stiff_vibrations_per_cm": [2177], "bonded_neighbours_Å": {"Si10": "H146 1.49, Si26 2.36, Si22 2.36, Si9 2.38", "Si11": "F145 1.61, Si27 2.36, Si23 2.36, Si12 2.40", "F145": "Si11 1.61", "H146": "Si10 1.49"}, "loewdin_charges_e": {"Si10": 0.19, "Si11": 0.7, "F145": -0.47, "H146": -0.03, "mean of all atoms": 0.04}, "moments_muB": {"cell": 0.0, "Si9": 0.58, "Si12": -0.57}, "gap_eV": {"r²SCAN+rVV10": 0.59, "HSE06-D3(BJ)": 0.92}, "band_edges_from_the_vacuum_eV": {"r²SCAN+rVV10": {"highest_filled": -5.26, "lowest_empty": -4.67}, "HSE06-D3(BJ)": {"highest_filled": -5.41, "lowest_empty": -4.49}}, "dipole_e_Å": -0.34}, {"state": "the path's start", "is": "a minimum", "energy_eV": 0.3, "lengths_Å": {"F145–H146": 4.28, "Si10–H146": 1.49, "Si11–F145": 1.62}}, {"state": "the saddle", "is": "a saddle", "energy_eV": 3.07, "lengths_Å": {"F145–H146": 1.16, "Si10–H146": 2.0, "Si11–F145": 1.97}, "angles_deg": {"Si10–H146–F145": 167, "Si11–F145–H146": 134}, "imaginary_wavenumber_per_cm": 1029, "bonded_neighbours_Å": {"Si10": "Si22 2.36, Si26 2.36, Si9 2.47", "Si11": "F145 1.97, Si27 2.32, Si23 2.32, Si12 2.55", "F145": "H146 1.16, Si11 1.97", "H146": "F145 1.16"}, "loewdin_charges_e": {"Si10": -0.13, "Si11": 0.46, "F145": -0.4, "H146": 0.3, "mean of all atoms": 0.04}, "gap_eV": {"r²SCAN+rVV10": 0.41, "HSE06-D3(BJ)": 0.77}, "dipole_e_Å": -0.29}, {"state": "the path's end", "is": "a minimum", "energy_eV": 2.58, "lengths_Å": {"F145–H146": 0.94, "Si10–H146": 2.37, "Si11–F145": 3.04}, "stiff_vibrations_per_cm": [3506], "bonded_neighbours_Å": {"Si10": "Si9 2.35, Si22 2.38, Si26 2.38", "Si11": "Si27 2.33, Si23 2.33, Si12 2.35", "F145": "H146 0.94", "H146": "F145 0.94"}, "loewdin_charges_e": {"Si10": -0.19, "Si11": 0.3, "F145": -0.46, "H146": 0.46, "mean of all atoms": 0.04}, "gap_eV": {"r²SCAN+rVV10": 0.58, "HSE06-D3(BJ)": 0.95}, "dipole_e_Å": -0.41}, {"state": "the surface after the step", "is": "a minimum", "bonded_neighbours_Å": {"Si10": "Si9 2.34, Si26 2.39, Si22 2.39", "Si11": "Si27 2.33, Si23 2.33, Si12 2.34"}, "loewdin_charges_e": {"Si10": -0.12, "Si11": 0.24, "mean of all atoms": 0.04}, "gap_eV": {"r²SCAN+rVV10": 0.58, "HSE06-D3(BJ)": 0.96}, "band_edges_from_the_vacuum_eV": {"r²SCAN+rVV10": {"highest_filled": -5.35, "lowest_empty": -4.76}, "HSE06-D3(BJ)": {"highest_filled": -5.51, "lowest_empty": -4.55}}, "dipole_e_Å": -0.33}, {"state": "the leaving gas", "is": "a molecule of HF", "lengths_Å": {"F145–H146": 0.92}, "stiff_vibrations_per_cm": [4095], "bonded_neighbours_Å": {"F145": "H146 0.92", "H146": "F145 0.92"}, "loewdin_charges_e": {"F145": -0.46, "H146": 0.53, "mean of all atoms": 0.04}, "homo_lumo_gap_eV": {"r²SCAN+rVV10": 9.74, "HSE06-D3(BJ)": 10.74}}]}, "structures": {"about": "Positions in Å of the reacting groups and the atoms that hold them, with the vacuum along +z. The slab is periodic in its plane, so two bonded atoms may be printed a cell apart. The minima and saddles are r²SCAN+rVV10's.", "the path's start": "Si9 0.77 7.69 14.56; Si10 3.12 7.69 14.97; Si11 8.48 7.69 15.00; Si12 10.90 7.69 15.32; Si22 3.79 5.79 13.75; Si23 7.84 5.73 13.82; Si26 3.79 9.59 13.75; Si27 7.84 9.65 13.82; F145 7.76 7.69 16.45; H146 3.48 7.69 16.41", "the saddle": "Si9 1.16 7.69 14.71; Si10 3.59 7.69 15.12; Si11 8.18 7.69 14.77; Si12 10.64 7.69 15.42; Si22 3.80 5.82 13.69; Si23 7.77 5.65 13.73; Si26 3.80 9.55 13.69; Si27 7.77 9.72 13.73; F145 6.62 7.69 15.98; H146 5.47 7.69 15.82", "the path's end": "Si9 0.97 7.69 14.56; Si10 3.22 7.69 15.23; Si11 8.65 7.69 14.57; Si12 10.89 7.69 15.29; Si22 3.74 5.87 13.78; Si23 7.79 5.66 13.80; Si26 3.74 9.51 13.78; Si27 7.79 9.71 13.80; F145 6.25 7.68 16.43; H146 5.31 7.69 16.35"}, "notes_on_the_results": {"doubts": ["A further relaxation, which began with an unpaired electron on each lone dangling bond, lowered the surface before the step by 0.30 eV in r²SCAN+rVV10, and the values use that form. The way to it wasn't calculated, and any other state with two such bonds may be too high by about as much."]}, "run_times": ["relaxations with the learned potential PET-MAD and D3(BJ) (146 atoms): 63 s on 8 vCPUs (AMD EPYC).", "r²SCAN+rVV10 relaxation in our DFT code, with the learned potential PET-MAD choosing the steps, 8 runs (144 to 148 atoms): 92 to 407 s each on 16 vCPUs (AMD EPYC, Intel Xeon).", "r²SCAN+rVV10 single point in our DFT code, with a search for lower electronic states, 11 runs (144 to 146 atoms): 142 to 773 s each on 16 vCPUs (AMD EPYC, Intel Xeon).", "search for the step's paths with the learned potential PET-MAD and D3(BJ) (146 atoms): 964 s on 16 vCPUs (AMD EPYC).", "r²SCAN+rVV10 search for saddles and their ends in our DFT code, with the learned potential PET-MAD choosing the steps (146 atoms): 3,207 s on 16 vCPUs (Intel Xeon).", "r²SCAN+rVV10 relaxation of a molecule in our DFT code, with the learned potential PET-MAD choosing the steps (2 atoms): 19 s on 8 vCPUs (AMD EPYC).", "r²SCAN+rVV10 single point of a molecule in our DFT code, with a search for lower electronic states (2 atoms): 13 s on 8 vCPUs (AMD EPYC).", "rev-vdW-DF2 single point of a molecule in our DFT code, with a search for lower electronic states (2 atoms): 22 s on 8 vCPUs (Intel Xeon).", "RPBE single point of a molecule in our DFT code, with a search for lower electronic states (2 atoms): 10 s on 8 vCPUs (AMD EPYC).", "HSE06-D3(BJ) single point of a molecule in our DFT code, with a search for lower electronic states (2 atoms): 18 s on 8 vCPUs (AMD EPYC).", "rev-vdW-DF2 single point in our DFT code, with a search for lower electronic states (146 atoms): 537 s on 16 vCPUs (Intel Xeon).", "RPBE single point in our DFT code, with a search for lower electronic states (146 atoms): 308 s on 16 vCPUs (AMD EPYC).", "HSE06-D3(BJ) single point in our DFT code, with a search for lower electronic states (146 atoms): 857 s on 16 vCPUs (AMD EPYC).", "rev-vdW-DF2 single points on 3 structures in our DFT code, with a search for lower electronic states (146 atoms): 203 s on 16 vCPUs (AMD EPYC).", "RPBE single points on 3 structures in our DFT code, with a search for lower electronic states (146 atoms): 221 s on 16 vCPUs (AMD EPYC).", "HSE06-D3(BJ) single points on 3 structures in our DFT code, with a search for lower electronic states (146 atoms): 83 s on one H100.", "r²SCAN+rVV10 force constants by finite differences in our DFT code, 4 runs (144 to 146 atoms): 640 to 2,587 s each on 16 vCPUs (AMD EPYC).", "r²SCAN+rVV10 force constants by finite differences in our DFT code (2 atoms): 37 s on 8 vCPUs (AMD EPYC)."]}